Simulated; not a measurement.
{"material": "amorphous Ti₀.₆Sr₀.₄O₁.₆ on GaN", "family": "amorphous insulators on GaN and silicon carbide", "design": {"channel": "GaN", "host": "Ti", "guest": "Sr", "share": 0.4, "nitrogen": 0}, "what": "one cell of amorphous Ti₀.₆Sr₀.₄O₁.₆", "formula": "Sr16Ti24O64", "method": "Quenched from the melt with the learned potential PET-MAD, which also gave the vibrations, and relaxed with its cell in r²SCAN (our DFT code). The gap with vibrations is from one snapshot, so its difference from the gap at rest is noisy. A gap is at Γ. It passes over one filled level for every 20 anions, and up to as many empty ones that are spread over fewer than ten atoms. The optical permittivity is from r²SCAN in VASP.", "check_against_measurements": {"summary": "Barriers for holes were compared with 18 photoemission values from three groups, mostly of simple oxides on GaN. A change of insulator within one group's values was 0.63 eV off, against 1.03 eV for predicting no change, but among the metal oxides alone it was hardly better than predicting no change. Barriers for electrons failed the same check (1.6 eV off, no better than no change), and oxynitrides, the interface's own dipole and the other properties are unchecked.", "properties": {"barrier for holes": {"bar": "missed, with an error in a change of 0.63 eV, where 0.5 was allowed and predicting no change gives 1.03", "least_change_taken_as_resolved": "0.65 eV"}}, "failed": {"barrier for electrons": "an error in a change of 1.63 eV, against a bar of 0.50 and 1.60 for predicting no change"}}, "known_limit": "Against 12 measured cases on GaN and SiC, ten of this method's conduction edges were within about 0.8 eV, as often high as low. MgO's was about 3 eV too low, and that of an oxide of Al and Ti 1.5 eV too high. So a change in the barrier for electrons between insulators was no better than predicting none.", "caveats": ["By our own rule, a cell is partly crystallised if its cations' strongest Bragg peak is over half a perfect crystal's. Glassy ones have 0.15 to 0.4 of it, and some lie between.", "The hybrid's gaps of these glasses can miss those of real films by about 2 eV either way. Silica's is 9.9 eV against a measured 8.9 (Afanas'ev and Stesmans, 2000), and MgO's barriers on GaN are 2.3 eV for holes and 0.1 for electrons, against a measured 1.2 and 2.8 (Supardan and colleagues, 2019)."], "quench_ps": 14.1, "partly_crystallised": false, "density_g_cm3": 3.725, "optical_permittivity_zz": 3.647, "gap_ev": {"r2scan": 3.764, "hse06": 4.827, "dielectric_dependent_pbe0": 5.832, "dielectric_dependent_pbe0_with_vibrations": 5.772}, "cations": {"Sr": {"anions_around": 6.875, "median_bond_angstrom": 2.566}, "Ti": {"anions_around": 5.042, "median_bond_angstrom": 1.901}}, "largest_force_left_ev_angstrom": 0.037, "structure_from_learned_potential": {"lattice_angstrom": [[11.748, 0.0, 0.0], [0.0, 11.748, 0.0], [0.0, 0.0, 11.748]], "sites_fractional": [["O", 0.0687, 0.6443, 0.5607], ["O", 0.1542, 0.7681, 0.8221], ["O", 0.2544, 0.6916, 0.1485], ["O", 0.7156, 0.9087, 0.7274], ["O", 0.5799, 0.0013, 0.1446], ["O", 0.4769, 0.3896, 0.0669], ["Ti", 0.5538, 0.2626, 0.075], ["Ti", 0.7133, 0.5754, 0.4315], ["Ti", 0.4646, 0.9404, 0.0608], ["O", 0.3585, 0.9679, 0.2021], ["Ti", 0.4064, 0.0165, 0.8329], ["O", 0.6546, 0.2338, 0.9563], ["O", 0.0845, 0.8639, 0.1081], ["Ti", 0.6861, 0.0994, 0.2623], ["Ti", 0.6227, 0.5604, 0.7847], ["O", 0.2681, 0.492, 0.459], ["Sr", 0.1329, 0.9654, 0.9431], ["Ti", 0.4743, 0.2379, 0.7019], ["O", 0.3141, 0.4764, 0.9081], ["O", 0.0362, 0.6479, 0.0409], ["Sr", 0.5955, 0.8338, 0.2812], ["Sr", 0.4702, 0.9939, 0.5341], ["Ti", 0.1222, 0.5332, 0.4559], ["O", 0.6912, 0.682, 0.7144], ["O", 0.7522, 0.77, 0.1031], ["O", 0.1355, 0.2511, 0.6183], ["Sr", 0.6647, 0.3117, 0.4995], ["O", 0.1563, 0.0606, 0.7434], ["O", 0.7643, 0.1653, 0.382], ["O", 0.8022, 0.6797, 0.5188], ["Sr", 0.163, 0.0525, 0.2814], ["O", 0.764, 0.1362, 0.7767], ["O", 0.8278, 0.9104, 0.5303], ["O", 0.3537, 0.9474, 0.7108], ["Ti", 0.8123, 0.6645, 0.1928], ["O", 0.0758, 0.8716, 0.6242], ["Sr", 0.9092, 0.4758, 0.9679], ["O", 0.5374, 0.9497, 0.9043], ["O", 0.7555, 0.9651, 0.3039], ["Sr", 0.4242, 0.5957, 0.0405], ["O", 0.1479, 0.1434, 0.0703], ["O", 0.2422, 0.5816, 0.6925], ["O", 0.3549, 0.1707, 0.8209], ["Ti", 0.0948, 0.7272, 0.17], ["Ti", 0.0132, 0.256, 0.5225], ["Sr", 0.7211, 0.7857, 0.9066], ["Sr", 0.4141, 0.6368, 0.52], ["O", 0.0198, 0.3395, 0.0862], ["O", 0.1322, 0.2683, 0.8703], ["O", 0.0756, 0.2319, 0.3899], ["Ti", 0.0241, 0.72, 0.8987], ["O", 0.3336, 0.9679, 0.9599], ["Ti", 0.164, 0.7175, 0.6698], ["Ti", 0.7927, 0.1481, 0.9798], ["O", 0.0191, 0.4194, 0.4976], ["O", 0.8708, 0.2811, 0.9052], ["O", 0.7491, 0.4634, 0.8083], ["O", 0.2533, 0.0276, 0.5044], ["O", 0.4647, 0.7967, 0.1036], ["O", 0.9405, 0.7421, 0.2418], ["O", 0.5776, 0.2265, 0.2276], ["O", 0.4696, 0.2134, 0.5544], ["Ti", 0.3157, 0.8051, 0.2422], ["Sr", 0.2901, 0.297, 0.0268], ["O", 0.331, 0.3331, 0.6972], ["O", 0.331, 0.1881, 0.293], ["O", 0.5889, 0.5192, 0.4943], ["Ti", 0.4439, 0.109, 0.2375], ["O", 0.1767, 0.8224, 0.3074], ["Sr", 0.9258, 0.995, 0.7142], ["Ti", 0.3356, 0.4815, 0.7616], ["O", 0.9275, 0.1235, 0.5438], ["Ti", 0.2128, 0.9501, 0.624], ["O", 0.5408, 0.0531, 0.3514], ["O", 0.7972, 0.4524, 0.4158], ["O", 0.5944, 0.8155, 0.5212], ["O", 0.8452, 0.3223, 0.6496], ["Ti", 0.7678, 0.3037, 0.7767], ["O", 0.2734, 0.7905, 0.5945], ["O", 0.5339, 0.0865, 0.7329], ["Sr", 0.885, 0.9324, 0.1327], ["O", 0.9732, 0.9913, 0.3449], ["Ti", 0.7205, 0.7984, 0.5951], ["O", 0.411, 0.7559, 0.346], ["O", 0.4767, 0.5356, 0.7234], ["O", 0.7824, 0.1399, 0.136], ["O", 0.6071, 0.3116, 0.7157], ["O", 0.935, 0.8436, 0.8949], ["Ti", 0.0383, 0.2198, 0.9972], ["Sr", 0.8959, 0.5297, 0.6398], ["Ti", 0.8564, 0.0318, 0.4278], ["Sr", 0.9968, 0.7952, 0.4353], ["O", 0.4377, 0.1571, 0.0718], ["Sr", 0.288, 0.2853, 0.4691], ["O", 0.9614, 0.613, 0.8145], ["O", 0.5943, 0.6168, 0.918], ["O", 0.7429, 0.0019, 0.9482], ["O", 0.8363, 0.5235, 0.1468], ["Ti", 0.6619, 0.0243, 0.8112], ["Sr", 0.952, 0.4027, 0.2754], ["O", 0.6934, 0.6535, 0.2977], ["Ti", 0.2061, 0.21, 0.752], ["O", 0.0786, 0.5755, 0.3182], ["O", 0.9485, 0.0888, 0.9762]]}, "structure_after_r2scan": {"lattice_angstrom": [[11.858, -0.184, 0.236], [-0.184, 11.715, -0.033], [0.236, -0.033, 11.478]], "sites_fractional": [["O", 0.0718, 0.6452, 0.5496], ["O", 0.1514, 0.7962, 0.8271], ["O", 0.2567, 0.6858, 0.146], ["O", 0.7031, 0.9077, 0.7215], ["O", 0.5879, 0.0036, 0.1503], ["O", 0.4909, 0.3882, 0.0748], ["Ti", 0.5691, 0.2656, 0.0844], ["Ti", 0.6999, 0.5748, 0.4322], ["Ti", 0.4701, 0.9486, 0.0664], ["O", 0.3645, 0.9735, 0.2141], ["Ti", 0.4086, 0.0206, 0.8372], ["O", 0.6618, 0.2291, 0.955], ["O", 0.0756, 0.8266, 0.066], ["Ti", 0.6926, 0.0938, 0.2662], ["Ti", 0.6255, 0.5549, 0.7847], ["O", 0.267, 0.5025, 0.4488], ["Sr", 0.1471, 0.9759, 0.9505], ["Ti", 0.4724, 0.2413, 0.7001], ["O", 0.3194, 0.4726, 0.9248], ["O", 0.0452, 0.618, 0.0351], ["Sr", 0.5935, 0.8294, 0.2821], ["Sr", 0.4587, 0.985, 0.5377], ["Ti", 0.1237, 0.5395, 0.4397], ["O", 0.689, 0.6817, 0.7154], ["O", 0.7459, 0.7741, 0.1064], ["O", 0.1285, 0.2635, 0.6323], ["Sr", 0.6393, 0.3055, 0.4677], ["O", 0.1518, 0.0634, 0.7506], ["O", 0.7738, 0.1649, 0.3846], ["O", 0.7965, 0.6794, 0.5131], ["Sr", 0.1703, 0.0584, 0.306], ["O", 0.7555, 0.1396, 0.7351], ["O", 0.8265, 0.9083, 0.528], ["O", 0.3462, 0.9443, 0.7252], ["Ti", 0.8038, 0.6609, 0.186], ["O", 0.0621, 0.8702, 0.6271], ["Sr", 0.9195, 0.4698, 0.95], ["O", 0.5406, 0.9572, 0.9068], ["O", 0.7568, 0.9621, 0.3048], ["Sr", 0.433, 0.5909, 0.0545], ["O", 0.1515, 0.1479, 0.0966], ["O", 0.2388, 0.5799, 0.7077], ["O", 0.3533, 0.1724, 0.8261], ["Ti", 0.0969, 0.7005, 0.1611], ["Ti", 0.011, 0.2597, 0.5317], ["Sr", 0.7037, 0.7934, 0.9098], ["Sr", 0.4067, 0.6436, 0.5291], ["O", 0.9914, 0.331, 0.0892], ["O", 0.1417, 0.2704, 0.8874], ["O", 0.087, 0.2335, 0.4002], ["Ti", 0.0299, 0.7333, 0.914], ["O", 0.3395, 0.9786, 0.976], ["Ti", 0.1453, 0.7025, 0.6882], ["Ti", 0.7994, 0.1534, 0.9775], ["O", 0.0213, 0.4255, 0.4817], ["O", 0.8689, 0.2753, 0.8807], ["O", 0.7563, 0.4639, 0.7924], ["O", 0.2498, 0.0137, 0.5114], ["O", 0.4625, 0.8016, 0.1061], ["O", 0.9344, 0.7322, 0.2345], ["O", 0.5904, 0.2335, 0.2411], ["O", 0.4567, 0.2111, 0.5525], ["Ti", 0.3119, 0.8083, 0.2386], ["Sr", 0.3083, 0.2869, 0.0313], ["O", 0.3317, 0.3372, 0.7026], ["O", 0.3424, 0.1945, 0.3057], ["O", 0.5717, 0.5151, 0.49], ["Ti", 0.4527, 0.1132, 0.2504], ["O", 0.1673, 0.8304, 0.289], ["Sr", 0.9239, 0.9934, 0.7257], ["Ti", 0.3348, 0.4837, 0.7736], ["O", 0.937, 0.1175, 0.5468], ["Ti", 0.2029, 0.9358, 0.6352], ["O", 0.5479, 0.0567, 0.3625], ["O", 0.7836, 0.4538, 0.4136], ["O", 0.5895, 0.8077, 0.5174], ["O", 0.867, 0.3253, 0.6332], ["Ti", 0.7734, 0.3019, 0.7552], ["O", 0.2596, 0.7836, 0.6077], ["O", 0.5291, 0.0894, 0.7284], ["Sr", 0.8934, 0.9254, 0.13], ["O", 0.9732, 0.9928, 0.3361], ["Ti", 0.7154, 0.7983, 0.5905], ["O", 0.3963, 0.7648, 0.3518], ["O", 0.4752, 0.5401, 0.7318], ["O", 0.7875, 0.1412, 0.1353], ["O", 0.6078, 0.3149, 0.7008], ["O", 0.915, 0.8254, 0.8988], ["Ti", 0.0472, 0.214, 0.0146], ["Sr", 0.8986, 0.5371, 0.6292], ["Ti", 0.8603, 0.0344, 0.4293], ["Sr", 0.9936, 0.7974, 0.4303], ["O", 0.4533, 0.1572, 0.0823], ["Sr", 0.284, 0.3, 0.477], ["O", 0.0094, 0.6276, 0.7912], ["O", 0.6019, 0.6067, 0.9247], ["O", 0.7555, 0.0121, 0.9258], ["O", 0.8271, 0.5229, 0.1283], ["Ti", 0.6599, 0.0326, 0.7986], ["Sr", 0.937, 0.4089, 0.2738], ["O", 0.6806, 0.6451, 0.2932], ["Ti", 0.2048, 0.2115, 0.7576], ["O", 0.0816, 0.5804, 0.2961], ["O", 0.958, 0.0895, 0.9751]]}, "run_times": ["r²SCAN and HSE06 on the channel's crystal in our DFT code (4 atoms): 11 s on 16 vCPUs (Intel Xeon).", "melt, quench and vibrations of the glass with PET-MAD, 6 runs (104 atoms): 2,027 to 2,237 s each on 4 vCPUs (AMD EPYC).", "r²SCAN relaxation of the glass in our DFT code, 6 runs (104 atoms): 113 to 345 s each on 16 vCPUs (AMD EPYC).", "levels of the glass in our DFT code, once with HSE06 and twice with dielectric-dependent PBE0, 6 runs (104 atoms): 245 to 674 s each on 16 vCPUs (AMD EPYC, Intel Xeon).", "melt and quench of the insulator on the channel with PET-MAD, 10 runs (281 atoms): 1,000 to 1,819 s each on 16 vCPUs (AMD EPYC).", "r²SCAN relaxation of the stack in our DFT code, 10 runs (371 atoms): 382 to 2,041 s each on 16 vCPUs (AMD EPYC, Intel Xeon)."]}